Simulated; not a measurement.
{"formula": "BaSr2CaSb2O", "space_group": "I4mm", "property": "band gap", "method": {"name": "HSE06, without phonons or spin–orbit coupling, but for the values that name the coupling", "program": "dft", "known_error": "In our tests on 150 semiconductors to which it gave 1 to 4 eV, HSE06 missed the measured gap by 0.3 eV on average, and was up to about 1 eV too narrow in ionic ones."}, "notes": ["The change that spin–orbit coupling makes to the gap is from HSE06 made self-consistent with it.", "In our tests on 16 gaps under 4 eV, HSE06 with the coupling was 0.2 eV narrower than measured on average, and it can be 1 eV narrower in an ionic crystal.", "Coordinates of k are in the reciprocal axes of the conventional cell."], "values": {"band_gap_eV": 1.48, "gap_type": "direct", "valence_top_at": "zone-boundary point k = (0, 0, 1)", "conduction_bottom_at": "zone-boundary point k = (0, 0, 1)", "least_direct_gap_eV": 1.48, "band_gap_with_spin_orbit_eV": 1.27, "least_direct_gap_with_spin_orbit_eV": 1.27}, "structure": {"cell": {"a": 4.958, "c": 17.539}, "sites": [["Ba", "2a", 0, 0, 0], ["Sr", "4b", 0, 0.5, 0.182], ["Ca", "2a", 0, 0, 0.336], ["Sb", "2a", 0, 0, 0.5421], ["Sb", "2a", 0, 0, 0.8123], ["O", "2a", 0, 0, 0.2039]], "relaxed_in": "r²SCAN+rVV10", "starting_structure": "a calculated one from the Open Quantum Materials Database"}, "ground_state": {"method": "r²SCAN+rVV10", "program": "dft", "energy_above_hull_meV_per_atom": 80, "band_gap_eV": 1.2, "band_gap_with_spin_orbit_eV": 1.02, "magnetic_order": "none"}, "run_times": {"this_property": ["HSE06 single point (7 atoms, 64 k-points): 13 s on 16 vCPUs (AMD EPYC).", "HSE06 single point with band energies (7 atoms, 25 k-points, bands at 1 k-point): 8 s on 16 vCPUs (AMD EPYC).", "HSE06+SOC single point with band energies (7 atoms, 25 k-points, bands at 1 k-point): 40 s on 16 vCPUs (AMD EPYC).", "Together these used 16 vCPU-minutes."]}}